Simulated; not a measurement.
{"formula": "Fr2AmO4", "space_group": "I4/mmm", "property": "orbital make-up of the electronic states", "method": {"name": "r²SCAN, with Löwdin's projections of the states", "program": "our DFT code", "known_error": "In our tests on 61 crystals, our DFT code and VASP agreed within 0.05 eV on a centre and 1 point on a share nine times in ten, but another choice of orbitals often changes a share by 10 to 60% of itself, and typically moves a centre by 0.1 eV, or by 0.3 for an early metal's d and 0.7 for a metal's p."}, "notes": ["Our DFT code projects the states on free atoms' orbitals, made orthogonal by Löwdin's method, and our own script averages over energy, so counts and shares are approximate.", "A shell's centre is the mean energy of the middle 80% of its filled states, over all its element's atoms, and its marks are the means around their 10% and 90% points. Its count includes its share of the bonds, so a formally empty shell has one too.", "What a shell has below the lowest energy that is counted, as in the 2s bands of N, O and F, is left out, so its count can be short.", "Energies are from the valence-band top, and states are counted down to −12 eV. A shell may have gaps between its marks, so its centre is a mean and needn't be a level. Weight in a distant band can pull a mark far out, and the centre too.", "In reality the 5f states of Am are much changed by spin–orbit coupling and by correlation, which are left out, so their figures are only a rough guide.", "The shares of the highest filled and the lowest empty state are means over any states that are degenerate with them. Those within 0.3 eV can differ, since a flatter band nearby can outweigh that state.", "The rest of the states lies in shells that aren't named, such as most elements' outer s, or in no orbital, as between the atoms. Most metals' empty p shells aren't projected on, so their neighbours' counts and shares take in part of that weight.", "The d shell of Am is wide enough to take in part of the neighbours' states, so its weight in the filled states can be too high.", "The remaining notes are on the crystal's structure and ground state.", "Rough estimates, from structures that learned potentials relaxed, put some other structures of this formula higher, and DFT didn't calculate them.", "Nearly all the compounds of Am and Fr from which the hull is built are copies of like elements' compounds, so a missing competing phase is likelier than usual.", "A partly filled 5f shell has several states in r²SCAN, and a calculation can end in one that is up to 0.1 eV per atom above the lowest, with another gap and another ranking of the magnetic orders. In our tests against measurement, r²SCAN bound trivalent americium too weakly, by about 0.8 eV for each Am atom, and tetravalent by 0.4. So it can make americium divalent where it really isn't.", "The ground state's moments on americium are the spins alone, without the orbital moments that spin–orbit coupling brings. In trivalent americium, the usual kind, the orbital moment cancels the spin, so americium may really have no moment.", "r²SCAN puts the filled 5f levels of americium too high and the empty ones too low, so the real gap may be much wider than r²SCAN's, as it was by 1.5 to 2 eV in our tests of three dioxides.", "r²SCAN can choose the wrong magnetic order, or give one to a crystal that really has none."], "caution": "The crystal's structure or ground state is in some doubt; see the notes after the results.", "values": {"filled_shells": {"Am 6d": {"electrons_per_atom": 1.6, "centre_eV": -3.74, "lower_mark_eV": -6.9, "upper_mark_eV": -1.9}, "Am 5f": {"electrons_per_atom": 5.8, "centre_eV": -2.11, "lower_mark_eV": -3.5, "upper_mark_eV": -0.5}, "O 2p": {"electrons_per_atom": 4.7, "centre_eV": -2.51, "lower_mark_eV": -4.3, "upper_mark_eV": -0.7}}, "shares_within_0.3_eV_of_the_valence_band_top_percent": {"O 2p": 50, "Am 5f": 45, "Am 6d": 1, "the rest": 4}, "shares_within_0.3_eV_of_the_conduction_band_bottom_percent": {"Am 5f": 71, "O 2p": 25, "the rest": 4}, "shares_of_the_highest_filled_state_percent": {"Am 5f": 52, "O 2p": 45, "the rest": 4}, "shares_of_the_lowest_empty_state_percent": {"Am 5f": 80, "O 2p": 17, "the rest": 3}}, "structure": {"cell": {"a": 4.428, "c": 15.329}, "sites": [["Fr", "4e", 0, 0, 0.3496], ["Am", "2a", 0, 0, 0], ["O", "4c", 0, 0.5, 0], ["O", "4e", 0, 0, 0.1217]], "relaxed_in": "r²SCAN", "starting_structure": "a guess, made by putting other elements into another crystal's structure, with its cell estimated from like compounds, by learned potentials and a fit to DFT's volumes"}, "ground_state": {"method": "r²SCAN", "program": "our DFT code", "energy_above_hull_meV_per_atom": 0, "magnetic_order": "antiferromagnetic", "kind_of_order_is_decided_in_this_method": false}, "notes_on_the_results": {"notes": ["The remaining notes are on the crystal's structure and ground state.", "The magnetic order is undecided, since the states that were compared may fill their orbitals differently."]}, "run_times": {"this_property": ["Our DFT code, r²SCAN single point with density of states (14 atoms, 196 k-points, 1,183-point k-mesh for the density of states, spin-polarised): 4.8 min on 16 vCPUs (Intel Xeon)."]}}